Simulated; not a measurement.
{"formula": "SrBi2Ta2O9", "space_group": "Cmc2_1", "property": "a dopant's or impurity's charge states, levels and formation energy", "of": {"defect": "Nb on Bi's site"}, "series": ["Guests on Bi's site in SrBi2Ta2O9 (Cmc2_1)", "Nb on Bi's site in different crystals"], "results": {"r²SCAN": {"method": {"name": "r²SCAN supercell at one k-point, searched from several starting structures in PBEsol, corrected for its size, and set against HSE06's band edges, with the energies of the states that are stable or nearly so from a larger supercell of 252 atoms", "program": "VASP 6.6.1 for the supercells and the alignment of the band edges, and our DFT code for the host's permittivities, gap in HSE06 and competing phases, with our own scripts for the search, the relaxations and the size correction", "known_error": "As it's run here, against 33 measured levels of 4d and 5d metals on a site (21 in Si or Ge), this method was 0.18 eV off on average, or 14% of the gap (35% at worst), and mostly too high, where guessing mid-gap is 26% off. Any that it didn't find in the gap (5) count as at its edge. That passed our mark. The tests of the method as it's run here weren't blind: the calculation, and our rules for which values count, were refined after results on those cases had been seen, though nothing was fitted to them. Formation energies were checked only for 8 interstitial 3d metals in Si, and were 0.43 eV (16%) from measured ones on average, and mostly too low.", "formation_energies": "They are VASP's, all lowered by 0.03 eV, which is our DFT code's difference from it on single points at a charge of +2, each with its own elements. That is because VASP's PAW files here are lighter."}, "values": {"host_band_gap_in_HSE06_eV": 3.77, "stable_charges": [2, 1, 0], "further_charges_may_be_stable": true, "transition_levels": [{"charges": "+2/+1", "rests_on": "the carrier's orbital in the distorted cell without it, which avoids self-interaction", "above_valence_band_eV": 3.32, "below_conduction_band_eV": 0.45, "kind": "electron localised at the defect"}, {"charges": "+1/0", "above_valence_band_eV": null, "below_conduction_band_eV": null}], "formation_energy_with_fermi_level_at_valence_band_top_eV": {"+2": -3.55, "+1": -0.24, "0": null}, "formation_energy_with_fermi_level_in_mid_gap_eV": 0.21, "growth_for_these_energies": {"favours_the_defect": "most", "chemical_potentials_from_elements_at_0_K_eV": {"Nb": -4.82, "Bi": 0.0}, "in_equilibrium_with": ["elemental Bi", "solid BiNbO₄ from the Materials Project", "solid SrTa₂O₆ from the Materials Project"]}, "unpaired_electrons": {"+2": 0, "+1": 1}, "capture_of_a_carrier": {"charge_before": 1, "captures": "hole", "zero_phonon_line_eV": 3.32, "relaxation_energy_eV": 0.89, "mean_phonon_energy_meV": 69, "huang_rhys_factor": 13.0, "classical_barrier_to_nonradiative_capture_eV": 1.65, "emission_peak_if_radiative_eV": 2.43, "emission_width_at_300_K_eV": 0.63}}, "bader_charges": {"method": "Bader's partition of r²SCAN's density in our DFT code, on VASP's structures and spins, in units of e. They are usually much smaller than formal charges.", "by_the_cell's_charge": {"+2": {"guest": 2.81, "atom_that_it_replaces": 1.98, "nearest_neighbours": [{"element": "O", "count": 5, "mean_charge": -1.2, "in_the_perfect_crystal": -1.24}]}}}, "second_code": {"method": "Our DFT code repeated the stable states in r²SCAN as single points on VASP's structures and spins, with its own PAW files and its own energies of the elements. It then searched each for a lower electronic state, with the spin free and the atoms held. The structures, the band edges, any change in a larger supercell and any hydrogen-like estimate are taken from the first calculation, so those aren't checked. For a localised carrier only the closed shell at its structure was repeated, since its energy is taken from that.", "levels_above_valence_band": {"(+2/+1)": {"VASP_eV": 3.32, "dft_eV": 3.3, "difference_as_percent_of_the_gap": -0.5}}, "formation_energy_from_the_elements_in_mid_gap": {"VASP_eV": -4.57, "dft_eV": -4.6, "difference_as_percent": -0.7}, "search_by_charge": {"+2": "It found no state more than 0.05 eV lower."}}}, "HSE06": {"method": {"name": "HSE06 supercell at one k-point, with the atoms relaxed from where r²SCAN left them after a search in PBEsol, and also from where the other hybrid did, and corrected for its size, with r²SCAN's changes of energy in a larger supercell of 252 atoms", "program": "Our DFT code, after the semilocal runs in VASP 6.6.1, with our own scripts for the search, the relaxations and the size correction", "known_error": "As it's run here, against 33 measured levels of 4d and 5d metals on a site (21 in Si or Ge), this method was 0.12 eV off on average, or 10% of the gap (32% at worst), and mostly too high, where guessing mid-gap is 26% off. Any that it didn't find in the gap (6) count as at its edge. That passed our mark. The tests of the method as it's run here weren't blind: the calculation, and our rules for which values count, were refined after results on those cases had been seen, though nothing was fitted to them."}, "values": {"host_band_gap_eV": 3.76, "stable_charges": null, "transition_levels": [{"charges": "+2/+1", "above_valence_band_eV": null, "below_conduction_band_eV": null}, {"charges": "+1/0", "above_valence_band_eV": null, "below_conduction_band_eV": null}]}}, "DD-RSH-CAM": {"method": {"name": "DD-RSH-CAM supercell at one k-point, with the atoms relaxed from where r²SCAN left them after a search in PBEsol, and also from where the other hybrid did, and corrected for its size, with r²SCAN's changes of energy in a larger supercell of 252 atoms", "program": "Our DFT code, after the semilocal runs in VASP 6.6.1, with our own scripts for the search, the relaxations and the size correction", "known_error": "As it's run here, against 31 measured levels of 4d and 5d metals on a site (21 in Si or Ge), this method was 0.17 eV off on average, or 13% of the gap (32% at worst), and mostly too high, where guessing mid-gap is 25% off. Any that it didn't find in the gap (6) count as at its edge. That passed our mark. It gave no value for 2 more. The tests of the method as it's run here weren't blind: the calculation, and our rules for which values count, were refined after results on those cases had been seen, though nothing was fitted to them."}, "values": {"host_band_gap_eV": 4.43, "stable_charges": [2, 1, 0], "further_charges_may_be_stable": true, "transition_levels": [{"charges": "+2/+1", "above_valence_band_eV": 4.11, "below_conduction_band_eV": 0.32}, {"charges": "+1/0", "above_valence_band_eV": null, "below_conduction_band_eV": null}], "capture_of_a_carrier": {"charge_before": 1, "captures": "hole", "zero_phonon_line_eV": 4.11, "relaxation_energy_eV": 1.53, "mean_phonon_energy_meV": 64, "huang_rhys_factor": null, "classical_barrier_to_nonradiative_capture_eV": 1.09, "emission_peak_if_radiative_eV": 2.58, "emission_width_at_300_K_eV": 0.8}}}}, "agreement": "The functionals r²SCAN and DD-RSH-CAM agree that this defect can turn positive (a donor level), and that it is stable at a charge of +2, +1 and 0. A level counts here however deep it is, and needn't dope the crystal. Further charges may be stable in each. The defect has no settled list of charges in HSE06. The one level that can be compared is (+2/+1): r²SCAN and DD-RSH-CAM put it 88% and 93% of the way up their gaps, and differ by 5% of the gap. Levels that aren't settled in r²SCAN, HSE06 and DD-RSH-CAM are left out of this comparison, and may differ more. These results aren't independent: the hybrids start from r²SCAN's structures and spins, or from each other's, and try no other charge, and r²SCAN takes HSE06's band edges.", "formation_energy_from_the_elements_in_mid_gap": {"about": "The guest comes from its element at 0 K, and any atom that it replaces returns to its own, so no compound limits their chemical potentials. The Fermi level is in the middle of HSE06's gap, and each method has its own lowest charge there. The elements have r²SCAN's structures and magnetic orders in each method, but for weak moments and moves worth under 0.05 eV, and any change that r²SCAN found in a larger supercell is added in each. Unless it's noted otherwise, the r²SCAN and rev-vdW-DF2 values are VASP's, shifted by our DFT code's difference from it on single points in r²SCAN. The HSE06 value comes from the same code and supercells as its levels, with no dispersion forces. The rev-vdW-DF2 value comes from single points in VASP on r²SCAN's structures and spins, at each charge within 0.5 eV of the lowest in r²SCAN. HSE06's and rev-vdW-DF2's formation energies haven't been checked against measurements. HSE06's value rests on elemental Nb, and a hybrid is poorly suited to a metal with partly filled d bands.", "r²SCAN": {"program": "VASP, shifted towards our DFT code", "charge": 2, "energy_eV": -4.6}, "HSE06": {"program": "our DFT code", "charge": 2, "energy_eV": -4.97, "by_charge_with_fermi_level_at_valence_band_top_eV": {"+2": -8.73}}, "rev-vdW-DF2": {"program": "VASP, shifted towards our DFT code", "charge": 2, "energy_eV": -4.15}, "agreement": {"on_the_sign": "they agree", "spread_eV": 0.82, "spread_as_percent_of_the_mean_size": 18}}, "explaining_quantities": {"about": "These are for the first supercell, and the charges that came out stable, except those whose energy is only an estimate. Each functional relaxes from the last one's structure, and stops once it's predicted to gain under 8 meV more (16 in r²SCAN, after its first step), so distances may be a few hundredths of an Å off its own minimum, or still the last one's. One k-point can split bonds that should be equal, by as much as 6% for a soft centre in a narrow gap, and so a splitting of that size doesn't show a real distortion. A guest's move off its site may be false too. Orbitals are Kohn–Sham ones at the supercell's one k-point, which misses the band edges, and count from that functional's own valence-band top with no correction for the cell's charge, so they aren't transition levels. The nearest atoms needn't all be bonded.", "host_band_edges_on_r²SCAN's_structure_with_the_mean_potentials_aligned": {"r²SCAN": {"valence_band_top_eV": 0.0, "conduction_band_bottom_eV": 2.92}, "HSE06": {"valence_band_top_eV": -0.57, "conduction_band_bottom_eV": 3.2}}, "host_static_permittivity_in_r²SCAN_principal_values": [65.8, 75.7, 85.4], "r²SCAN": {"moments_and_shares": "within VASP's atomic spheres", "nearest_atoms_of_the_replaced_atom_Å": {"O": [2.18, 2.27, 2.32, 2.46, 2.53, 2.61]}, "by_charge": {"+2": {"nearest_atoms_Å": {"O": [1.83, 1.97, 2.01, 2.06, 2.22, 2.32]}, "guest_off_its_site_Å": 0.38, "largest_move_of_a_host_atom_Å": 0.7, "the_cell's_moment_μB": 0, "highest_filled_orbital": {"eV": -0.03, "percent_on_the_guest": 0}, "lowest_empty_orbital": {"eV": 3.28, "percent_on_the_guest": 1}}, "+1": {"nearest_atoms_Å": {"O": [1.95, 1.95, 2.06, 2.14, 2.29, 2.34]}, "guest_off_its_site_Å": 0.31, "largest_move_of_a_host_atom_Å": 0.68, "percent_of_the_trapped_carrier_on_the_guest": 76}}}, "HSE06": {"moments_and_shares": "Hirshfeld's and Voronoi's, in our DFT code", "nearest_atoms_of_the_replaced_atom_Å": {"O": [2.13, 2.23, 2.31, 2.39, 2.55]}, "by_charge": {"+2": {"is_settled": false, "nearest_atoms_Å": {"O": [1.79, 1.9, 1.94, 1.99, 2.14]}, "guest_off_its_site_Å": 0.51, "largest_move_of_a_host_atom_Å": 0.45, "the_cell's_moment_μB": 0, "highest_filled_orbital": {"eV": -0.05, "percent_on_the_guest": 0}, "lowest_empty_orbital": {"eV": 4.17, "percent_on_the_guest": 0}}}}, "DD-RSH-CAM": {"moments_and_shares": "Hirshfeld's and Voronoi's, in our DFT code", "nearest_atoms_of_the_replaced_atom_Å": {"O": [2.11, 2.2, 2.31, 2.34, 2.57]}, "by_charge": {"+2": {"nearest_atoms_Å": {"O": [1.77, 1.89, 1.91, 1.99, 2.15]}, "guest_off_its_site_Å": 0.48, "largest_move_of_a_host_atom_Å": 0.47, "the_cell's_moment_μB": 0, "highest_filled_orbital": {"eV": -0.03, "percent_on_the_guest": 0}, "lowest_empty_orbital": {"eV": 4.86, "percent_on_the_guest": 0}}, "+1": {"nearest_atoms_Å": {"O": [1.89, 1.94, 2.01, 2.11, 2.43]}, "guest_off_its_site_Å": 0.28, "largest_move_of_a_host_atom_Å": 0.66, "the_cell's_moment_μB": 1, "moment_on_the_guest_μB": 0.82, "highest_filled_orbital": {"eV": 2.41, "percent_on_the_guest": 65}, "lowest_empty_orbital": {"eV": 4.82, "percent_on_the_guest": 0}}}}}, "structure": {"host": {"relaxed_in": "r²SCAN", "relaxed_by": "our DFT code", "cell": {"a": 25.143, "b": 5.553, "c": 5.558}, "sites": [["Sr", "4a", 0, 0.2478, 0], ["Bi", "8b", 0.1999, 0.2819, 0.0875], ["Ta", "8b", 0.0833, 0.2521, 0.4973], ["O", "4a", 0, 0.2068, 0.4833], ["O", "8b", 0.0675, 0.4914, 0.7453], ["O", "8b", 0.0836, 0.0127, 0.2263], ["O", "8b", 0.1567, 0.317, 0.4776], ["O", "8b", 0.2503, 0.0204, 0.2961]], "starting_structure": "a measured one from the Crystallography Open Database"}, "defect_in_r²SCAN": {"supercell_vectors_Å": [[0.0, 0.0, -11.117], [0.0, 11.105, -5.558], [12.571, -2.776, 0.0]], "the_16_nearest_atoms_from_the_guest_by_charge_Å": {"+2": [["O", 0.99, 1.15, 1.02], ["O", -1.4, -0.17, 1.37], ["O", 0.89, -1.48, 1.02], ["O", 0.88, 0.93, -1.61], ["O", -1.4, 1.59, -0.65], ["O", 0.71, -1.6, -1.52], ["O", 3.31, -0.74, -0.73], ["Bi", 2.13, -2.9, -0.13], ["Bi", 2.14, -0.51, -2.85], ["Bi", 2.33, 2.78, -0.14], ["Bi", 2.26, -0.53, 2.79], ["Bi", -0.33, 2.25, -2.88], ["Bi", -0.28, 2.39, 2.8], ["O", -1.39, 0.03, -3.53], ["Ta", -3.25, -0.4, 2.06], ["O", -1.41, -3.55, -0.72]], "+1": [["O", -1.36, -0.08, 1.39], ["O", 1.1, 1.21, 1.08], ["O", 0.99, -1.45, 1.08], ["O", 0.97, 1.04, -1.6], ["O", 0.77, -1.53, -1.52], ["O", -1.35, 1.78, -0.67], ["O", 3.36, -0.67, -0.72], ["Bi", 2.29, -0.42, 2.71], ["Bi", 2.2, -2.82, -0.12], ["Bi", 2.31, 2.76, -0.12], ["Bi", 2.17, -0.41, -2.84], ["Bi", -0.18, 2.44, 2.71], ["Bi", -0.28, 2.31, -2.84], ["O", -1.33, 0.11, -3.52], ["O", -1.36, -3.48, -0.72], ["O", -3.37, -1.7, 0.63]]}}}, "notes": {"on all the methods": ["Charges from +2 to 0 were calculated, in a supercell of 112 atoms whose images lie 11.1 Å apart. There, at one mean-value k-point, away from Γ, VASP relaxed 16 defect structures with PBEsol, and then, with r²SCAN, the best at each charge that the defect held. A relaxation stops, often at its first step in the second functional, once it is predicted to gain under 4 meV more in the first or 8 meV in the second (16 after its first step), and that gain is counted. One that runs out of steps may have up to 50 meV left. The size correction (after Kumagai and Oba) uses a static permittivity of 66 to 85 by axis. Of the structures in PBEsol, 4 began from random distortions, at a charge of +2. Where PBEsol left other forms near the best there, the lowest few were relaxed in r²SCAN too. That stage found no clearly lower state that is counted.", "Only the nearest neighbours are listed, so longer bonds may be left out.", "Every value leaves out spin–orbit coupling, which in r²SCAN narrows the host's gap by 0.02 eV (1%).", "The host was relaxed with its symmetry kept. On a coarser k-mesh that both codes took, VASP's gap with the supercell's PAW files differs from our DFT code's in HSE06 by −0.061 eV (−1.6%), and in DD-RSH-CAM by −0.062 eV (−1.4%). The conduction-band bottom is set by our DFT code's gap, so depths below it from VASP's cells would change by as much against VASP's own.", "DD-RSH-CAM's share of exact exchange comes from the electronic permittivity in r²SCAN, and wasn't made self-consistent. Fitted to the screening in the random-phase approximation on r²SCAN's bands, its inverse range is 1.40 Å⁻¹.", "The search can still miss a lower structure. In 91 settled defects of a random sample, twelve further random starting structures at each charge that they held lowered the least energy at some Fermi level by over 0.1 eV in 11, in r²SCAN's first supercell. The median of those falls was 0.4 eV (17% of the gap), and the largest 1.9 eV. Counting unstable charges too, 27 of 424 states fell by over 0.1 eV. This record's values include no such further random structures.", "To scale any error here, 0.1 eV is 2.7% of this crystal's gap in HSE06. The tests and other runs of ours that the methods' notes cite mostly used earlier builds of the programs."], "on r²SCAN": ["Aligned by the mean electrostatic potential, HSE06's valence-band top lies 0.57 eV below r²SCAN's, and its conduction-band bottom 0.28 eV above r²SCAN's, whose gap is 2.92 eV with the supercell's settings. Unless it is said below, a deep level stays put while those edges move, so its depth changes by that edge's shift.", "With r²SCAN, VASP also relaxed the states that are stable or nearly so in a larger supercell, of 252 atoms whose images lie 15.1 Å apart, and corrected them likewise. That changed their energies by +0.02 eV at +2 and +0.02 eV at +1 with the electron trapped. The results include those changes, while the structures and the relaxation that follows a capture are the first cell's. Any other charge takes the change of the nearest one that was repeated without a trapped carrier. Counting from the valence-band top, the first cell alone gave (+2/+1) at 3.32 eV; (+1/0) not settled.", "At the level (+2/+1) the electron is localised on a single Nb (one with 6 O neighbours). Its energy is taken from the orbital that it fills, in the distorted cell with that orbital empty, since r²SCAN would spread it out, and moves with the conduction-band bottom from r²SCAN to HSE06. The level (+1/0) isn't given: a further electron may well be held like the one before it, but this method can't show how deeply. It isn't known whether the defect can turn negative.", "At a charge of +2, it has 5 O at 1.83 to 2.22 Å, where Bi had 5 O at 2.16 to 2.55 Å, and lies 0.4 Å off the site. At a charge of +1 the defect has the localised electron. 76% of its orbital is on one Nb. The Nb's 6 bonds to O, of 1.83 to 2.32 Å, change by between −0.03 and +0.12 Å.", "At a charge of +1 the defect can capture a hole from the valence-band top, which frees 3.32 eV. The atoms then move, by 3.4 amu^½ Å in mass-weighted distance, and give 0.89 eV to phonons, so the emission peaks at 2.43 eV. Of that relaxation, 0.34 eV is the correction for the cell's size, mostly for the ions' polarisation beyond it. The motion and its forces are only those within the cell. By the forces that set off that motion, the phonons' mean energy is 69 meV, and so the Huang–Rhys factor is 13. That makes the band 0.58 eV wide at half its height in the cold, and 0.63 eV at 300 K. The two states' parabolas cross 1.7 eV up, which is the classical barrier to capture without light. Any error in HSE06's gap passes into these energies. Stiff modes rule the phonons' mean energy, so the Huang–Rhys factor is a lower bound. This isn't the light of a transition within Nb's own d or f shells, which wasn't calculated. The hole is taken from its band's edge, though by this method it first traps itself in this crystal, by 0.61 eV, which would lower the zero-phonon line by as much. In our tests of an earlier version of this method in GaN, emission peaks were 0.15 to 0.9 eV too low, or 4 to 26% of its gap.", "Where Nb has a partly filled d or f shell, its levels are less sure, since r²SCAN misplaces such a shell.", "These numbers aren't settled, and are only for information. With the Fermi level at the valence-band top, the formation energy came out at 3.53 eV or less at a charge of 0. A bound isn't a run's energy, but that of the next charge with a weakly bound carrier added.", "O₂ is taken as no richer than at 1000 K and 1 bar, and all else is at 0 K. With the Fermi level less than 1.78 eV above the valence-band top its energy is below zero, so it would form until it had pushed the Fermi level back.", "In such a compound of Bi and Ta, HSE06's gap may be too wide as well as too narrow, and the levels' depths err with it. The edges' error also passes into the formation energies of charged states, and of those with a shallow or localised carrier.", "The chemical potentials rest on energies at 0 K in r²SCAN, by our DFT code, of the elements, the host and any competing phases, each relaxed within its symmetry and searched for lower magnetic states in small cells. Those phases were picked from lists of known and predicted crystals by earlier calculations and learned potentials' estimates, so one may have been missed. Unmeasured cells that seem to be only the host with a little of the guest weren't counted."], "on HSE06": ["Our DFT code then relaxed the perfect cell and three of the defect's structures in HSE06, on the same lattice. The perfect cell's atoms moved by up to 0.07 Å, which gained 0.29 eV, and the defect's structures were given the same moves beforehand. The valence-band top and the gap of 3.76 eV are HSE06's by our DFT code for the crystal's own cell, whose atoms were relaxed likewise, but on a k-mesh and with its symmetry kept. That narrowed the gap by 0.01 eV.", "At each structure's end our DFT code searched for a lower electronic state, with the net spin free. The atoms were held in that search, so it can miss a state that is lower only once they have moved. For the states that count it found none more than 0.03 eV lower.", "At a charge of +2 the defect was also relaxed from the structure and spin that it has in DD-RSH-CAM, which gave the state that counts, whose gain on relaxing is from there.", "With r²SCAN, VASP also relaxed the states that are stable or nearly so in a larger supercell, of 252 atoms whose images lie 15.1 Å apart, and corrected them likewise. That changed their energies by +0.02 eV at +2 and +0.02 eV at +1. HSE06 wasn't run in that cell, and its energies at those charges are given the same changes. Any other charge takes the change of the nearest one that was repeated without a trapped carrier. Where its own electron is spread and not trapped, that state takes the change of the one without it.", "As the Fermi level rises through the gap, the defect's charge seems to go from +2 to +1, then 0. (+2/+1) isn't settled: at a charge of +1, the study in r²SCAN, with self-interaction taken out, traps its electron, and the hybrid binds it less than that study does, and by under 0.6 eV if at all, starting from a structure from that study. (+1/0) isn't settled: at a charge of +1, the study in r²SCAN, with self-interaction taken out, traps its electron, and the hybrid binds it less than that study does, and by under 0.6 eV if at all, starting from a structure from that study. It isn't known whether the defect can turn negative.", "Counting from the valence-band top, the study from r²SCAN's energies, in HSE06's gap of 3.77 eV on r²SCAN's structure, has (+2/+1) at 3.32 eV; (+1/0) not settled. That study's energy at a charge of +1 isn't plain r²SCAN's, whose self-interaction tends to spread a carrier. The trapped electron's energy is taken from its orbital, as calculated in the same structure without that carrier.", "At a charge of +2, it has 5 O at 1.79 to 2.14 Å, where Bi had 5 O at 2.12 to 2.57 Å, and lies 0.5 Å off the site.", "The defect's own relaxation in HSE06 gained 0.05 eV at +2. With self-interaction taken out, the study in r²SCAN traps an electron 0.45 eV from the conduction-band bottom, at a charge of +1. Methods can differ by half an eV or more on such a carrier, even on one structure.", "Where Nb has a partly filled d or f shell, its levels are less sure, since its starting structures and spins come from semilocal functionals, and a hybrid too can misplace such a shell.", "These further numbers aren't settled. A state at a charge of +1 isn't counted, since a carrier is bound less than in r²SCAN with its self-interaction taken out. If it is counted, then by HSE06's own states, at +2 and +1, (+2/+1) lies 0.12 eV below the conduction-band bottom.", "In such a compound of Bi and Ta, HSE06's gap may be too wide as well as too narrow, and the levels' depths err with it."], "on DD-RSH-CAM": ["Our DFT code then relaxed the perfect cell and three of the defect's structures in DD-RSH-CAM, on the same lattice. The perfect cell's atoms moved by up to 0.13 Å, which gained 1.06 eV, and the defect's structures were given the same moves beforehand. The valence-band top and the gap of 4.43 eV are DD-RSH-CAM's by our DFT code for the crystal's own cell, whose atoms were relaxed likewise, but on a k-mesh and with its symmetry kept. That narrowed the gap by 0.03 eV. DD-RSH-CAM's share of exact exchange falls from 100% at short range to 19% at long range, which is the inverse of the crystal's electronic permittivity, and is half way between at 0.3 Å. Where a band edge is made of d levels whose shell isn't full, DD-RSH-CAM's gap can be far too wide: by 1 to 3 eV in the monoxides from MnO to NiO (Liu et al., 2020, J. Phys.: Condens. Matter 32, 015502). In our tests it is 0.7 eV too wide in TiO₂, whose shell is empty, and in LiCoO₂, whose cobalt has no moment, it is 6.5 eV where HSE06 gives 4.2.", "At each structure's end our DFT code searched for a lower electronic state, with the net spin free. The atoms were held in that search, so it can miss a state that is lower only once they have moved. For the states that count it found none more than 0.03 eV lower.", "At a charge of +2 the defect was also relaxed from the structure and spin that it has in HSE06, which gave no clearly lower state that it holds tightly.", "With r²SCAN, VASP also relaxed the states that are stable or nearly so in a larger supercell, of 252 atoms whose images lie 15.1 Å apart, and corrected them likewise. That changed their energies by +0.02 eV at +2 and +0.02 eV at +1. DD-RSH-CAM wasn't run in that cell, and its energies at those charges are given the same changes. Any other charge takes the change of the nearest one that was repeated without a trapped carrier. Where its own electron is spread and not trapped, that state takes the change of the one without it.", "As the Fermi level rises through the gap, the defect's charge goes from +2 to +1, then 0. (+2/+1) lies 4.11 eV above the valence-band top and 0.32 eV below the conduction-band bottom. (+1/0) isn't settled: at a charge of 0, a further electron may well be held like the one before it, but this method can't show by how much. It isn't known whether the defect can turn negative.", "Counting from the valence-band top, the study from r²SCAN's energies, in HSE06's gap of 3.8 eV, has (+2/+1) at 3.32 eV; (+1/0) not settled. That puts (+2/+1) 0.45 eV below HSE06's conduction-band bottom. That study's energy at a charge of +1 isn't plain r²SCAN's, whose self-interaction tends to spread a carrier. The trapped electron's energy is taken from its orbital, as calculated in the same structure without that carrier.", "At a charge of +2, it has 5 O at 1.77 to 2.15 Å, where Bi had 4 O at 2.09 to 2.32 Å, and lies 0.5 Å off the site. At a charge of +1, with one unpaired electron and 81% of the atoms' spin on one Nb, it has 4 O at 1.89 to 2.11 Å, where Bi had 4 O at 2.09 to 2.32 Å, and lies 0.3 Å off the site.", "The defect's own relaxation in DD-RSH-CAM gained 0.46 eV at +2 and 0.11 eV at +1. With self-interaction taken out, the study in r²SCAN traps an electron 0.45 eV from the conduction-band bottom, at a charge of +1. Methods can differ by half an eV or more on such a carrier, even on one structure.", "At a charge of +1 the defect can capture a hole from the valence-band top, which frees 4.11 eV. The atoms then move, by 8.1 amu^½ Å in mass-weighted distance, and give 1.53 eV to phonons, so the emission peaks at 2.58 eV. Of that relaxation, 0.36 eV is the correction for the cell's size, mostly for the ions' polarisation beyond it. The motion and its forces are only those within the cell. By the forces that set off that motion, the phonons' mean energy is 64 meV. That makes the band 0.73 eV wide at half its height in the cold, and 0.80 eV at 300 K. The two states' parabolas cross 1.1 eV up, which is the classical barrier to capture without light. Any error in DD-RSH-CAM's gap passes into these energies. Stiff modes rule the phonons' mean energy, and far softer ones the atoms' motion, so that Huang–Rhys factor can't be trusted. This isn't the light of a transition within Nb's own d or f shells, which wasn't calculated. This hybrid's light, as it's calculated here, wasn't checked against measurement.", "Where Nb has a partly filled d or f shell, its levels are less sure, since its starting structures and spins come from semilocal functionals, and a hybrid too can misplace such a shell."]}, "run_times": ["HSE06 single point, with a search for lower states, in our DFT code (112 atoms): 852 s on 8 vCPUs (AMD EPYC).", "HSE06 relaxation, with a search for lower states, in our DFT code, 4 runs (112 atoms): 1,200 to 5,276 s each on 8 vCPUs (AMD EPYC, Intel Xeon).", "HSE06 band edges of the host in our DFT code (28 atoms): 61 s on 16 vCPUs (AMD EPYC).", "HSE06 relaxation of the host's own cell in our DFT code (28 atoms): 318 s on 8 vCPUs (AMD EPYC).", "HSE06 band edges of the host in our DFT code (28 atoms): 111 s on 8 vCPUs (AMD EPYC).", "DD-RSH-CAM single point, with a search for lower states, in our DFT code, 2 runs (112 atoms): 968 to 1,713 s each on 8 vCPUs (AMD EPYC).", "DD-RSH-CAM relaxation, with a search for lower states, in our DFT code, 4 runs (112 atoms): 2,359 to 9,093 s each on 8 vCPUs (AMD EPYC).", "DD-RSH-CAM band edges of the host in our DFT code (28 atoms): 129 s on 16 vCPUs (AMD EPYC).", "DD-RSH-CAM relaxation of the host's own cell in our DFT code (28 atoms): 524 s on 8 vCPUs (AMD EPYC).", "DD-RSH-CAM band edges of the host in our DFT code (28 atoms): 783 s on 8 vCPUs (Intel Xeon).", "HSE06 single point of a reference in our DFT code, 2 runs (1 to 2 atoms): 20 to 30 s each on 8 vCPUs (AMD EPYC).", "r²SCAN single point, with a search for lower states, in our DFT code, 3 runs (112 atoms): 127 to 218 s each on 8 vCPUs (AMD EPYC).", "r²SCAN single point of a reference in our DFT code, 2 runs (1 to 2 atoms): 5 s each on 8 vCPUs (AMD EPYC)."]}